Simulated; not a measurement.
{"formula": "Cu2ZnSiTe3S", "space_group": "Cm", "property": "Seebeck coefficient against doping and temperature", "of": {"carriers": "holes"}, "method": {"name": "Boltzmann equation at a constant relaxation time, on HSE06's bands with spin–orbit coupling, as our own script fitted them to its levels and r²SCAN's", "program": "The DFT code and BoltzTraP2 26.3.1", "known_error": "In our tests on 16 doped crystals with gaps under 1 eV in r²SCAN, it missed 66 measured coefficients by 20 μV/K in the median, and nine in ten by under 70."}, "notes": ["BoltzTraP2 interpolated the bands from 447 k-points that symmetry leaves distinct, and misses further points near the edges by about 1 meV.", "Each mass is that of one parabolic band with as many holes and the same conductivity or Seebeck coefficient.", "The values without an axis are for grains of all orientations side by side. In so low a symmetry the axes are the conductivity's principal ones, which are found anew at each doping and temperature.", "While one sign of carrier conducts, the coefficient depends on how the relaxation time changes with energy, and not on its length. The second set of values has scattering in proportion to the density of states, which in doped crystals missed measurements by more, nearly always falling short, and sometimes had the wrong sign.", "Doping only moves the Fermi level in the static crystal's bands, which is crude at 10²¹ per cm³. Phonon drag and polarons are left out, and whether the crystal can be so doped or so heated isn't calculated.", "The remaining notes are on the crystal's structure and ground state.", "r²SCAN puts Cu's and Ag's filled d levels too high, so such a compound's gap is typically 0.6 to 1.1 eV too narrow, and can close."], "structure": {"cell": {"a": 8.15, "b": 8.236, "c": 7.008, "beta": 124.71}, "sites": [["Cu", "4b", 0, 0.2234, 0], ["Zn", "2a", 0.4683, 0, 0.4627], ["Si", "2a", 0.0046, 0, 0.4626], ["Te", "2a", 0.6222, 0, 0.2084], ["Te", "4b", 0.12, 0.2422, 0.7334], ["S", "2a", 0.1074, 0, 0.2331]], "relaxed_in": "r²SCAN", "starting_structure": "a calculated one from the Open Quantum Materials Database"}, "values": {"net_doping_per_cm3": [1e+18, 1e+19, 1e+20, 1e+21], "seebeck_coefficient_microvolt_per_K": {"300 K": [392, 209, 86, 57], "600 K": [529, 336, 180, 98], "900 K": [620, 434, 257, 128]}, "seebeck_coefficient_with_scattering_by_density_of_states_microvolt_per_K": {"300 K": [310, 132, 26, 9], "600 K": [421, 229, 72, 25], "900 K": [472, 302, 126, 41]}, "seebeck_coefficient_by_axis_microvolt_per_K": {"best conducting": {"300 K": [390, 206, 80, 61], "600 K": [520, 327, 171, 99], "900 K": [612, 424, 248, 125]}, "second": {"300 K": [403, 221, 99, 44], "600 K": [548, 355, 192, 83], "900 K": [625, 442, 259, 117]}, "third": {"300 K": [383, 202, 99, 60], "600 K": [550, 360, 215, 114], "900 K": [652, 476, 300, 157]}}, "conductivity_over_relaxation_time_1e18_per_ohm_m_s": {"300 K": [0.076, 0.72, 5.6, 40], "600 K": [0.06, 0.58, 5.1, 39], "900 K": [0.05, 0.49, 4.5, 37]}, "conductivity_over_relaxation_time_by_axis_1e18_per_ohm_m_s": {"best conducting": {"300 K": [0.17, 1.6, 12, 76], "600 K": [0.12, 1.2, 10, 74], "900 K": [0.098, 0.97, 8.9, 69]}, "second": {"300 K": [0.041, 0.4, 3.6, 26], "600 K": [0.037, 0.36, 3.4, 25], "900 K": [0.033, 0.32, 3.1, 23]}, "third": {"300 K": [0.022, 0.21, 1.6, 18], "600 K": [0.018, 0.18, 1.6, 18], "900 K": [0.018, 0.17, 1.7, 18]}}, "undoped_seebeck_coefficient_microvolt_per_K": {"600 K": -208, "900 K": -174}, "undoped_seebeck_coefficient_with_scattering_by_density_of_states_microvolt_per_K": {"600 K": -578, "900 K": -453}, "undoped_seebeck_coefficient_by_axis_microvolt_per_K": {"best conducting": {"600 K": -17, "900 K": -70}, "second": {"600 K": -324, "900 K": -222}, "third": {"600 K": -596, "900 K": -399}}, "undoped_conductivity_over_relaxation_time_1e18_per_ohm_m_s": {"600 K": 0.00014, "900 K": 0.0079}, "undoped_conductivity_over_relaxation_time_by_axis_1e18_per_ohm_m_s": {"best conducting": {"600 K": 0.00023, "900 K": 0.013}, "second": {"600 K": 0.00011, "900 K": 0.0062}, "third": {"600 K": 8e-05, "900 K": 0.0047}}, "undoped_carriers_of_each_sign_per_cm3": {"600 K": 900000000000000.0, "900 K": 5.7e+16}, "fermi_level_below_the_valence_band_top_eV": {"300 K": [-0.05, 0.02, 0.13, 0.35], "600 K": [-0.17, -0.05, 0.1, 0.33], "900 K": [-0.33, -0.15, 0.04, 0.3]}, "conductivity_mass_in_electron_masses": {"300 K": [0.37, 0.39, 0.5, 0.7], "600 K": [0.47, 0.48, 0.55, 0.73], "900 K": [0.57, 0.58, 0.62, 0.77]}, "seebeck_mass_in_electron_masses": {"300 K": [0.45, 0.48, 0.65, 1.9], "600 K": [0.66, 0.68, 0.87, 1.8], "900 K": [0.96, 0.97, 1.1, 1.6]}, "highest_power_factor_over_relaxation_time_1e10_W_per_m_K2_s": {"300 K": 13, "600 K": 37, "900 K": 60}, "doping_at_that_power_factor_per_cm3": {"300 K": 1e+21, "600 K": 1e+21, "900 K": 1e+21}, "seebeck_coefficient_at_that_power_factor_microvolt_per_K": {"300 K": 57, "600 K": 98, "900 K": 128}, "with_a_coefficient_of_at_least_100_microvolt_per_K": {"highest_power_factor_over_relaxation_time_1e10_W_per_m_K2_s": {"300 K": 4.1, "600 K": 37}, "doping_at_that_power_factor_per_cm3": {"300 K": 7e+19, "600 K": 9e+20}, "seebeck_coefficient_at_that_power_factor_microvolt_per_K": {"300 K": 101, "600 K": 101}}, "gap_of_these_bands_eV": 1.02}, "ground_state": {"method": "r²SCAN", "program": "dft", "energy_above_hull_meV_per_atom": 48, "magnetic_order": "none"}, "notes_on_the_results": {"notes": ["The bands are r²SCAN's, corrected by a fit to HSE06's own levels at 49 k-points. Near the edges the fit misses a point that is left out of it by about 5 meV, on average.", "The bands have a gap of 1.02 eV, against a gap of 0.49 eV in r²SCAN with spin–orbit coupling.", "Within 0.3 eV of their top, the valence bands have maxima at Γ (one valley), at the zone-boundary point k = (1, 0, −0.5) (one valley, 0.20 eV lower) and at Γ (one valley, 0.21 eV lower). Here k is in the reciprocal axes of the conventional cell. Valleys with a barrier of under 15 meV between them count as one.", "The undoped values hang on the gap, and the coefficient above all on the assumption that electrons and holes have the same relaxation time. At 600 and 900 K they hold only for a perfect crystal, since a real one's defects can outnumber so few carriers. At 300 K the gap is too wide for the sums to give them.", "The highest power factor is sought among the dopings of 10¹⁷ to 10²¹ per cm³ that give the coefficient the carriers' own sign, and leave the Fermi level within 0.5 eV of the gap. At 300, 600 and 900 K it is still rising at one of those limits. At 300 and 600 K its coefficient is under 100 μV/K in size, so the carriers' own conduction of heat would leave a poor thermoelectric."]}, "run_times": {"this_property": ["r²SCAN+SOC single point with band energies, 9 runs (8 atoms, 100 k-points): from 13 s (bands at 8 k-points) to 38 s (bands at 96 k-points) on 16 vCPUs (AMD EPYC), summing to 3.6 min.", "Gaussian-process model of a hybrid's correction to the bands, 3 runs: 2 s each on 4 vCPUs (AMD EPYC), summing to 6 s.", "HSE06+SOC single point with band energies, 2 runs (8 atoms, 16 k-points, light settings): 1.8 min (bands at 18 k-points) and 2.0 min (bands at 23 k-points) on 16 vCPUs (AMD EPYC).", "BoltzTraP2, band interpolation and Boltzmann transport (8 atoms, 12 bands, 447 irreducible k-points): 26 s on 4 vCPUs (AMD EPYC).", "BoltzTraP2, band interpolation and search for valleys (8 atoms, 12 bands, 447 irreducible k-points): 18 s on 4 vCPUs (AMD EPYC).", "Together these used 2.0 vCPU-hours."]}}